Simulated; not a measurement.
{"formula": "Au3TiTe4", "space_group": "P-43m", "property": "Mössbauer parameters", "of": {"nucleus": "197Au"}, "method": {"name": "r²SCAN+rVV10", "program": "dft", "known_error": "Those of linear gold(I) were 11 to 38% too small, and those of square-planar gold(III) up to 1.9 mm/s off, most of all where the measured one is near zero."}, "notes": ["Spin–orbit coupling is left out, which can move the gradients at and beside Au and Te. In our tests it moved some heavy elements' by next to nothing, and Bi's in Bi₂Se₃ by over half."], "values": {"sites": {"Au": {"isomer_shift_mm_per_s": null, "quadrupole_splitting_mm_per_s": -0.92, "Vzz_1e21_V_per_m2": -8.69, "asymmetry": 0, "Vzz_axis": "along ⟨100⟩"}}}, "structure": {"cell": {"a": 6.136}, "sites": [["Au", "3c", 0, 0.5, 0.5], ["Ti", "1b", 0.5, 0.5, 0.5], ["Te", "4e", 0.241, 0.241, 0.241]], "relaxed_in": "r²SCAN+rVV10", "starting_structure": "a calculated one from the Alexandria database"}, "ground_state": {"method": "r²SCAN+rVV10", "program": "dft", "energy_above_hull_meV_per_atom": 60, "magnetic_order": "none"}, "notes_on_the_results": {"notes": ["The parameters are for atoms at rest. Velocities are for the γ ray of 77.3 keV. The splitting has the sign of eQVzz, for the ground level's tabulated quadrupole moment Q of +547 mb (Stone, IAEA, INDC(NDS)-0833, 2021).", "At Au the isomer shift comes out as +1.04 mm/s.", "By Löwdin's projections in the DFT code, Au's d orbitals hold 9.68 electrons, and dxy + dx²−y² − (dxz + dyz)/2 − dz² is +0.01, with z along the axis of Vzz. These counts move charge from anions to cations, so they compare only between sites with like neighbours, and to about 0.03 electron. A positive imbalance makes Vzz more positive, but uneven p orbitals, which aren't counted, often outweigh it.", "The isomer shift is against a source in Pt, from the density at the nucleus by a straight line that is fitted to the measured shifts of 12 sites. It misses those by nearly a fifth of their range, so the shift isn't given as a value."]}, "run_times": {"this_property": ["r²SCAN+rVV10 single point with electric field gradients (8 atoms, 2,048 k-points): 72 s on 4 vCPUs (Intel Xeon).", "r²SCAN+rVV10 single point with electric field gradients on a coarser k-mesh as a check (8 atoms, 864 k-points): 46 s on 4 vCPUs (Intel Xeon).", "r²SCAN+rVV10 single point (8 atoms, 500 k-points): 30 s on 4 vCPUs (AMD EPYC).", "Together these used 9.9 vCPU-minutes."]}}